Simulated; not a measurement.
{"formula": "MgAg3Ga3", "space_group": "R-3", "property": "electric field gradients and quadrupole couplings", "method": {"name": "r²SCAN", "program": "dft", "known_error": "In our tests on 74 crystals, 83 quadrupole couplings of various elements lay typically 10% from the measured ones, and within 25% four times in five, though small ones can be far off."}, "notes": ["The gradients are for atoms at rest. Vzz is the tensor's principal value of largest size. A coupling is the size of eQVzz/h, for the isotope's tabulated quadrupole moment Q (Stone, IAEA, INDC(NDS)-0833, 2021)."], "caution": "Some of these results are doubtful; see the notes after them.", "structure": {"cell": {"a": 7.677, "c": 15.669}, "sites": [["Mg", "6c", 0, 0, 0.1743], ["Ag", "18f", 0.004, 0.3145, 0.5484], ["Ga", "18f", 0.0003, 0.6706, 0.9555]], "relaxed_in": "r²SCAN", "starting_structure": "a calculated one from the Alexandria database"}, "values": {"sites": {"Mg": {"Vzz_1e21_V_per_m2": 2.32, "asymmetry": 0.0, "isotope": "25Mg", "quadrupole_coupling_size_MHz": 11.2, "highest_NQR_line_MHz": 3.35}, "Ag": {"Vzz_1e21_V_per_m2": 6.1, "asymmetry": 0.75}, "Ga": {"Vzz_1e21_V_per_m2": -8.2, "asymmetry": 0.47, "Vzz_axis": "towards a neighbouring Ag", "isotope": "69Ga", "quadrupole_coupling_size_MHz": 33.9, "highest_NQR_line_MHz": 17.6}}}, "ground_state": {"method": "r²SCAN", "program": "dft", "energy_above_hull_meV_per_atom": 51, "magnetic_order": "none"}, "notes_on_the_results": {"notes": ["By Löwdin's projections, Ga's p orbital along the axis of Vzz holds 1.00 electrons, and the two across it 0.76 each on average. These counts move charge from anions to cations, so they compare only between sites with like neighbours, and to about 0.03 electron. In our tests such counts followed large changes of a gradient, but not always those of about 10%.", "At Mg and Ag, a coarser mesh of k-points may change the gradient by up to a quarter, or by 0.04 × 10²¹ V/m² where it is small."]}, "run_times": {"this_property": ["r²SCAN single point with electric field gradients, 2 runs (14 atoms): 17 s (400 k-points) and 18 s (784 k-points) on 16 vCPUs (Intel Xeon).", "r²SCAN single point (14 atoms, 400 k-points): 27 s on 16 vCPUs (Intel Xeon).", "Together these used 17 vCPU-minutes."]}}